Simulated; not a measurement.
{"formula": "K3CeNp2Te6", "space_group": "C2/m", "property": "Bader charges", "method": {"name": "r²SCAN+rVV10, with Bader's analysis of the density", "program": "our DFT code", "known_error": "In our tests on over 100 crystals, our DFT code's and VASP's mean charges of an element differed by 0.01 e in the median, and by about 0.3 e at most, in perchlorates, where our DFT code's match a calculation with all the electrons."}, "notes": ["A Bader charge is not an oxidation state: in a salt it's usually smaller, and in an alloy it also counts how the atoms share the space.", "Our own script averages the atoms' charges, and gives any maximum of the density on a bond between two like atoms of a non-metal or metalloid to those atoms.", "The values leave out spin–orbit coupling.", "The remaining notes are on the crystal's structure and ground state.", "r²SCAN leaves the 4f electron of trivalent Ce at the Fermi level, which can make an insulator a metal. A partly filled 4f shell has several states in r²SCAN, and a calculation can end in one that is up to 0.1 eV per atom above the lowest.", "A partly filled 5f shell has several states in r²SCAN, and a calculation can end in one that is up to 0.1 eV per atom above the lowest, with another gap and another ranking of the magnetic orders.", "The ground state's moments on neptunium are the spins alone, without the orbital moments that spin–orbit coupling brings. The real moments on neptunium, and their order, may be quite different, or they may vanish.", "With spin–orbit coupling a gap in r²SCAN+rVV10 is usually too narrow, so it needn't be nearer the real one than the gap without.", "r²SCAN+rVV10 can choose the wrong magnetic order, or give one to a crystal that really has none."], "caution": "Some of these results are doubtful; see the notes after them.", "structure": {"cell": {"a": 7.985, "b": 13.794, "c": 8.504, "beta": 108.04}, "sites": [["K", "2a", 0, 0, 0], ["K", "4g", 0, 0.3344, 0], ["Ce", "2d", 0, 0.5, 0.5], ["Np", "4h", 0, 0.1671, 0.5], ["Te", "4i", 0.2373, 0, 0.717], ["Te", "8j", 0.241, 0.3316, 0.7176]], "relaxed_in": "r²SCAN+rVV10", "starting_structure": "a calculated one from the Alexandria database"}, "values": {"mean_charges_e": null}, "ground_state": {"method": "r²SCAN+rVV10", "program": "our DFT code", "energy_above_hull_meV_per_atom": 0, "magnetic_order": "ferromagnetic"}, "notes_on_the_results": {"notes": ["A run for this analysis departs from the ground state's: a moment differs by 2.07 μB. So one of the two isn't converged, or they are in different states. For that reason its figures, which follow, don't count as the crystal's values.", "Bader charges, in e, as each element's mean: K +0.79, Ce +1.71, Np +1.69 and Te −1.25.", "The atoms' regions have mean volumes, in Å³, of: K 22.4, Ce 23.0, Np 24.2 and Te 51.1.", "The remaining notes are on the crystal's structure and ground state.", "Beside the open 4f shell of trivalent Ce, the gap in r²SCAN+rVV10 usually opens at the 4f levels, and one of this size was typically a third of HSE06's in our tests."]}, "run_times": {"this_property": ["Our DFT code, r²SCAN+rVV10 single point with Bader charges (12 atoms, 100 k-points, spin-polarised): 3.7 min on 16 vCPUs (Intel Xeon)."]}}